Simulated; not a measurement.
{"formula": "CuBrCl", "space_group": "Cm", "property": "electric field gradients and quadrupole couplings", "method": {"name": "r²SCAN+U+rVV10 (U = 3 eV on Cu)", "program": "dft", "known_error": "In our tests on 74 crystals, none a known magnet or with a U, 83 quadrupole couplings lay typically 10% from the measured ones, but small ones can be far off, and in four salts with nearly degenerate d orbitals Fe's Mössbauer splittings were mostly 1.6 to 3 times too large."}, "notes": ["The gradients are for atoms at rest. Vzz is the tensor's principal value of largest size. A coupling is the size of eQVzz/h, for the isotope's tabulated quadrupole moment Q (Stone, IAEA, INDC(NDS)-0833, 2021).", "The remaining notes are on the crystal's structure and ground state.", "In our tests on five chlorides and bromides, the gap in r²SCAN with a U was up to 1.5 eV too narrow.", "r²SCAN+U+rVV10 can choose the wrong magnetic order, or give one to a crystal that really has none."], "caution": "The crystal's structure or ground state is in some doubt; see the notes after the results.", "structure": {"cell": {"a": 6.931, "b": 3.385, "c": 6.906, "beta": 121.49}, "sites": [["Cu", "2a", 0, 0, 0], ["Br", "2a", 0.4939, 0, 0.7476], ["Cl", "2a", 0.5084, 0, 0.2278]], "relaxed_in": "r²SCAN+U+rVV10 (U = 3 eV on Cu)", "starting_structure": "a calculated one from the Open Quantum Materials Database"}, "values": {"sites": {"Cu": {"Vzz_1e21_V_per_m2": -11.1, "asymmetry": 0.04, "isotope": "63Cu", "quadrupole_coupling_size_MHz": 59.0, "highest_NQR_line_MHz": 29.5}, "Br": {"Vzz_1e21_V_per_m2": -26.1, "asymmetry": 0.19, "isotope": "79Br", "quadrupole_coupling_size_MHz": 195, "highest_NQR_line_MHz": 98.0}, "Cl": {"Vzz_1e21_V_per_m2": -11.2, "asymmetry": 0.35, "isotope": "35Cl", "quadrupole_coupling_size_MHz": 22.1, "highest_NQR_line_MHz": 11.3}}}, "ground_state": {"method": "r²SCAN+U+rVV10", "program": "dft", "energy_above_hull_meV_per_atom": 5, "magnetic_order": "antiferromagnetic"}, "notes_on_the_results": {"notes": ["By Löwdin's projections, Cu's d orbitals hold 9.49 electrons, and dxy + dx²−y² − (dxz + dyz)/2 − dz² is −0.47, with z along the axis of Vzz. These counts move charge from anions to cations, so they compare only between sites with like neighbours, and to about 0.03 electron. A positive imbalance makes Vzz more positive, but uneven p orbitals, which aren't counted, often outweigh it.", "The gradients are those of the magnetic state, whose order, uneven filling of the orbitals or slight distortion can give a site a gradient or an asymmetry that the structure's symmetry forbids. Where it makes a site's atoms differ, the largest is given. Vzz runs from −26.1 to −24.8 at Br and from −11.2 to −10.6 at Cl. An NQR line leaves out the hyperfine field of that order, which would split it.", "The remaining notes are on the crystal's structure and ground state.", "In its magnetic order, a distortion shifts atoms by up to 0.01 Å, which is averaged out in the structure that is given.", "The electrons with a U may settle in several states, and this is the lowest that a search found in this cell."]}, "run_times": {"this_property": ["r²SCAN+U+rVV10 single point with electric field gradients (12 atoms, 216 k-points, spin-polarised): 1.7 min on 16 vCPUs (Intel Xeon).", "r²SCAN+U+rVV10 single point (12 atoms, 216 k-points, spin-polarised): 39 s on 16 vCPUs (AMD EPYC).", "Together these used 37 vCPU-minutes."]}}